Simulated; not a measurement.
{"formula": "Ga2SnSb", "space_group": "I-42d", "property": "band gap", "method": {"name": "HSE06, without phonons or spin–orbit coupling", "program": "dft", "known_error": "In our tests HSE06 closed several narrow gaps, of up to 0.3 eV, and an optical one of 0.75 eV. A zero can also be false where the real crystal has a lower symmetry."}, "values": {"band_gap_eV": 0.0, "band_gap_with_spin_orbit_eV": null}, "structure": {"cell": {"a": 6.171, "c": 12.012}, "sites": [["Ga", "8d", 0.2495, 0.25, 0.125], ["Sn", "4a", 0, 0, 0], ["Sb", "4b", 0, 0, 0.5]], "relaxed_in": "r²SCAN+rVV10", "starting_structure": "a calculated one from the Alexandria database"}, "ground_state": {"method": "r²SCAN+rVV10", "program": "dft", "energy_above_hull_meV_per_atom": 100, "band_gap_eV": 0.0, "band_gap_with_spin_orbit_eV": 0.0, "magnetic_order": "none"}, "notes_on_the_results": {"notes": ["HSE06 with spin–orbit coupling wasn't run, since so plain a metal would have no gap with it either."]}, "run_times": {"this_property": ["HSE06 single point with band energies (8 atoms, 75 k-points, bands at 8 k-points): 31 s on 16 vCPUs (AMD EPYC)."]}}